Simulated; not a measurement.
{"formula": "Cu2SbF8", "space_group": "C2/m", "property": "electric field gradients and quadrupole couplings", "method": {"name": "r²SCAN+U (U = 3 eV on Cu)", "program": "dft", "known_error": "In our tests on 74 crystals, none a known magnet or with a U, 83 quadrupole couplings lay typically 10% from the measured ones, but small ones can be far off, and in four salts with nearly degenerate d orbitals Fe's Mössbauer splittings were mostly 1.6 to 3 times too large."}, "notes": ["The gradients are for atoms at rest. Vzz is the tensor's principal value of largest size. A coupling is the size of eQVzz/h, for the isotope's tabulated quadrupole moment Q (Stone, IAEA, INDC(NDS)-0833, 2021). A site's number counts its element's sites in the structure's order.", "Spin–orbit coupling is left out, which can move the gradients at and beside Sb. In our tests it moved some heavy elements' by next to nothing, and Bi's in Bi₂Se₃ by over half.", "The gradients are those of the magnetic state, whose order, uneven filling of the orbitals or slight distortion can give a site a gradient or an asymmetry that the structure's symmetry forbids. Where it makes a site's atoms differ, the largest is given. An NQR line leaves out the hyperfine field of that order, which would split it.", "The remaining notes are on the crystal's structure and ground state.", "r²SCAN+U can choose the wrong magnetic order, or give one to a crystal that really has none."], "caution": "Some of these results are doubtful; see the notes after them.", "structure": {"cell": {"a": 9.246, "b": 7.424, "c": 4.219, "beta": 90.34}, "sites": [["Cu", "4i", 0.3874, 0, 0.7466], ["Sb", "2a", 0, 0, 0], ["F", "4i", 0.1704, 0, 0.7426], ["F", "4i", 0.3998, 0, 0.2491], ["F", "8j", 0.089, 0.1833, 0.2428]], "relaxed_in": "r²SCAN+U (U = 3 eV on Cu)", "starting_structure": "a calculated one from the Alexandria database"}, "values": {"sites": {"Cu": {"Vzz_1e21_V_per_m2": -9.4, "asymmetry": 0.25, "Vzz_axis": "along b", "isotope": "63Cu", "quadrupole_coupling_size_MHz": 50.0, "highest_NQR_line_MHz": 25.2}, "Sb": {"Vzz_1e21_V_per_m2": 8.85, "asymmetry": 0.33, "isotope": "121Sb", "quadrupole_coupling_size_MHz": 116, "highest_NQR_line_MHz": 34.2}, "F1": {"Vzz_1e21_V_per_m2": 17.4, "asymmetry": 0.11}, "F2": {"Vzz_1e21_V_per_m2": -9.8, "asymmetry": 0.64}, "F3": {"Vzz_1e21_V_per_m2": 17.2, "asymmetry": 0.04}}}, "ground_state": {"method": "r²SCAN+U", "program": "dft", "energy_above_hull_meV_per_atom": 97, "magnetic_order": "ferromagnetic", "kind_of_order_is_decided_in_this_method": false}, "notes_on_the_results": {"notes": ["By Löwdin's projections, Cu's d orbitals hold 9.54 electrons, and dxy + dx²−y² − (dxz + dyz)/2 − dz² is −0.40, with z along the axis of Vzz. These counts move charge from anions to cations, so they compare only between sites with like neighbours, and to about 0.03 electron. A positive imbalance makes Vzz more positive, but uneven p orbitals, which aren't counted, often outweigh it.", "At Sb, F1, F2 and F3, a coarser mesh of k-points may change the gradient by up to a quarter, or by 0.04 × 10²¹ V/m² where it is small.", "The remaining notes are on the crystal's structure and ground state.", "The magnetic order is undecided, since the lowest states are too close to rank with confidence.", "The electrons with a U may settle in several states, and this is the lowest that a search found in this cell.", "The ground state's Fermi level lies about 0.5 eV above a gap of about 1.3 eV, with 1 electron between them for every 11 atoms.", "The crystal comes out as a metal with its U, which suits insulators: a U favours moments, and an order of charges or orbitals that would open a gap can be missed."]}, "run_times": {"this_property": ["r²SCAN+U single point with electric field gradients, 2 runs (11 atoms, spin-polarised): 23 s (588 k-points) and 79 s (1,296 k-points) on 16 vCPUs (AMD EPYC).", "r²SCAN+U single point (11 atoms, 720 k-points, spin-polarised): 48 s on 16 vCPUs (AMD EPYC).", "Together these used 40 vCPU-minutes."]}}